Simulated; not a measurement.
{"formula": "BaIn2O4", "space_group": "P2_1/c", "property": "relaxed structure and ground state", "method": {"name": "PBE", "program": "VASP 6.6.1", "in_general": "The crystal is relaxed with density functional theory in VASP, a plane-wave PAW code, using PBE, a GGA functional, with spin. DFT starts from a learned potential's guess (PET-MAD or PET-OMat) where that lies near the starting structure, and from the starting structure too where the guess goes far. A few collinear magnetic orders are tried wherever a moment survives, and the relaxation keeps the starting symmetry unless such an order lowers it. All this is at 0 K, for perfectly ordered crystals, without zero-point energy, spin–orbit coupling, a Hubbard U or long-range dispersion forces. VASP gives the energies, forces and stresses, and our own optimiser moves the atoms and the cell, with the stress corrected for the finite cutoff."}, "structure": {"cell": {"a": 10.553, "b": 5.914, "c": 14.646, "beta": 110.09}, "sites": [["Ba", "4e", 0.0788, 0.2463, 0.4403], ["Ba", "4e", 0.2445, 0.7434, 0.3096], ["In", "4e", 0.0819, 0.2445, 0.1869], ["In", "4e", 0.2733, 0.7501, 0.5706], ["In", "4e", 0.3786, 0.2466, 0.6941], ["In", "4e", 0.4438, 0.2467, 0.4472], ["O", "4e", 0.009, 0.0265, 0.2716], ["O", "4e", 0.0909, 0.69, 0.4465], ["O", "4e", 0.1877, 0.0459, 0.613], ["O", "4e", 0.2158, 0.51, 0.6567], ["O", "4e", 0.2844, 0.1973, 0.8171], ["O", "4e", 0.3673, 0.5796, 0.9791], ["O", "4e", 0.4173, 0.0518, 0.0649], ["O", "4e", 0.46, 0.5951, 0.1917]], "relaxed_in": "PBE", "starting_structure": "a calculated one from the Materials Project", "before_relaxation": {"space_group": "P2_1/c", "cell": {"a": 10.577, "b": 5.93, "c": 14.674, "beta": 109.97}, "sites": [["Ba", "4e", 0.0797, 0.2437, 0.4388], ["Ba", "4e", 0.2447, 0.7424, 0.3093], ["In", "4e", 0.0822, 0.2426, 0.1863], ["In", "4e", 0.2733, 0.7492, 0.5704], ["In", "4e", 0.3788, 0.2457, 0.6939], ["In", "4e", 0.4443, 0.2461, 0.4468], ["O", "4e", 0.0093, 0.0172, 0.2682], ["O", "4e", 0.0907, 0.6934, 0.4469], ["O", "4e", 0.1883, 0.0432, 0.6146], ["O", "4e", 0.2167, 0.5073, 0.6556], ["O", "4e", 0.2835, 0.2016, 0.8177], ["O", "4e", 0.3674, 0.5788, 0.9798], ["O", "4e", 0.4186, 0.0523, 0.0652], ["O", "4e", 0.4602, 0.5962, 0.1917]]}}, "values": {"volume_Å3_per_atom": 15.33, "density_g_per_cm3": 6.67, "formation_energy_eV_per_atom": -1.861, "band_gap_eV": 1.27, "least_direct_gap_eV": 1.27, "magnetic_order": "none"}, "notes_on_the_results": {"notes": ["Relaxed BaIn₂O₄: space group P2_1/c, 56 atoms in the primitive cell, 15.33 Å³ per atom, 6.67 g/cm³", "Neighbours: Ba1 has 11 O at 2.63 to 3.48 Å [1 more O at 3.61 Å]. Ba2 has 9 O at 2.59 to 3.41 Å [1 more O at 3.59 Å]. In1 has 6 O at 2.11 to 2.35 Å [InO₆ octahedron, uneven bonds, angles 78 to 97°]. In2 has 6 O at 2.12 to 2.36 Å [InO₆ octahedron, uneven bonds, angles 78 to 104°]. In3 has 6 O at 2.15 to 2.39 Å [InO₆ octahedron, uneven bonds, angles 77 to 106°]. In4 has 6 O (5 at 2.09 to 2.37 and 1 at 2.72 Å). O1 has 2 In at 2.11 Å (161° apart) and 4 Ba (3 at 2.66 to 2.89 and 1 at 3.36 Å). O2 has 2 In at 2.18 and 2.19 Å (161° apart) and 4 Ba at 2.63 to 3.29 Å. O3 has 3 In (1 at 2.16, 1 at 2.19 and 1 at 2.29 Å) and 3 Ba (1 at 2.67, 1 at 3.16 and 1 at 3.22 Å). O4 and O6 have 3 In at 2.12 to 2.24 Å and 2 Ba (1 at 2.59 to 2.60 and 1 at 3.27 to 3.48 Å). O5 has 3 In (1 at 2.09, 1 at 2.35 and 1 at 2.36 Å) and 3 Ba (1 at 2.64, 1 at 3.28 and 1 at 3.33 Å). O7 has 4 In at 2.19 to 2.39 Å. O8 has 4 In (3 at 2.15 to 2.34 and 1 at 2.72 Å) and 1 Ba at 3.41 Å. The shortest In–In distance is 3.08 Å and Ba–In 3.46 Å.", "Formation energy: −1.861 eV per atom, from bcc Ba (space group Im-3m), tetragonal In (space group I4/mmm) and O₂ molecules.", "Magnetism: no moments survive from a start with parallel spins.", "Band gap (PBE): 1.27 eV, direct, at Γ."]}, "run_times": {"this_calculation": ["The learned potential PET-MAD, first guess at the structure, which DFT may not use (56 atoms): 16 s on 4 vCPUs (Intel Xeon).", "VASP, PBE single point, 2 runs (56 atoms): 15 min (8 k-points, spin-polarised, light settings) and 20 min (30 k-points) on 32 vCPUs (AMD EPYC).", "The learned potential PET-OMat, finite-difference Hessian to precondition DFT's relaxation (56 atoms): 21 s on 4 vCPUs (AMD EPYC).", "VASP, PBE relaxation (56 atoms, 8 k-points, 4 steps): 32 min on 32 vCPUs (AMD EPYC).", "VASP, PBE single point with band energies (56 atoms, 12 k-points, bands at 45 k-points): 51 min on 32 vCPUs (AMD EPYC).", "Together these used 63 vCPU-hours."]}}